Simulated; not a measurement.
{"formula": "Ba2Pt6CuSi", "space_group": "R-3m", "property": "orbital make-up of the electronic states", "method": {"name": "r²SCAN, with Löwdin's projections of the states", "program": "our DFT code", "known_error": "In our tests on 61 crystals, our DFT code and VASP agreed within 0.05 eV on a centre and 1 point on a share nine times in ten, but another choice of orbitals often changes a share by 10 to 60% of itself, and typically moves a centre by 0.1 eV, or by 0.3 for an early metal's d and 0.7 for a metal's p."}, "notes": ["Our DFT code projects the states on free atoms' orbitals, made orthogonal by Löwdin's method, and our own script averages over energy, so counts and shares are approximate.", "A shell's centre is the mean energy of the middle 80% of its filled states, over all its element's atoms, and its marks are the means around their 10% and 90% points. Its count includes its share of the bonds, so a formally empty shell has one too.", "Energies are from the Fermi level, and states are counted down to −12 eV, or −17 for Ba 5p and Si 3p. A shell may have gaps between its marks, so its centre is a mean and needn't be a level. Weight in a distant band can pull a mark far out, and the centre too.", "Densities of states are of both spins, and are converged to about 5%, except beside narrow peaks and in dips. Those at the Fermi level are averaged over about 0.1 eV, so beside a steep edge they take in its tail.", "The rest of the states lies in shells that aren't named, such as most elements' outer s, or in no orbital, as between the atoms. Most metals' empty p shells aren't projected on, so their neighbours' counts and shares take in part of that weight.", "The empty d shell of Ba is projected on for the shares, and not for the counts.", "The d shell of Ba is wide enough to take in part of the neighbours' states, so its weight at the Fermi level can be too high.", "These states are calculated without spin–orbit coupling, which would split Ba 5p and Pt 5d."], "structure": {"cell": {"a": 6.834, "c": 15.419}, "sites": [["Ba", "6c", 0, 0, 0.1997], ["Pt", "18h", 0.1322, 0.8678, 0.621], ["Cu", "3a", 0, 0, 0], ["Si", "3b", 0, 0, 0.5]], "relaxed_in": "r²SCAN", "starting_structure": "a calculated one from the Alexandria database"}, "values": {"filled_shells": {"Ba 5p": {"electrons_per_atom": 6.0, "centre_eV": -13.22, "lower_mark_eV": -13.4, "upper_mark_eV": -12.3}, "Pt 5d": {"electrons_per_atom": 9.2, "centre_eV": -2.91, "lower_mark_eV": -5.0, "upper_mark_eV": -1.1}, "Cu 3d": {"electrons_per_atom": 9.7, "centre_eV": -2.99, "lower_mark_eV": -4.6, "upper_mark_eV": -1.4}, "Si 3p": {"electrons_per_atom": 2.9, "centre_eV": -4.16, "lower_mark_eV": -7.1, "upper_mark_eV": -0.9}}, "states_at_the_fermi_level_per_eV_per_atom": 0.35, "mean_states_per_eV_per_atom_in_ranges_from_the_fermi_level": {"−1.5 to 0 eV": 0.89, "−0.3 to 0 eV": 0.35, "0 to 0.3 eV": 0.24, "0 to 1.5 eV": 0.36}, "shares_at_the_fermi_level_percent": {"Pt 5d": 59, "Si 3p": 7, "Ba 5d": 7, "Cu 3d": 6, "the rest": 20}, "states_at_the_fermi_level_per_eV_per_atom_of_its_element": {"Ba 5d": 0.13, "Pt 5d": 0.34, "Cu 3d": 0.22, "Si 3p": 0.26}}, "ground_state": {"method": "r²SCAN", "program": "our DFT code", "energy_above_hull_meV_per_atom": 81, "magnetic_order": "none"}, "notes_on_the_results": {"notes": ["Within 1.5 eV of the Fermi level the density of states, per eV and atom and averaged over about 0.1 eV, is highest (2.02) at the lower end of that range. Within 1.5 eV of the Fermi level it is lowest (0.14) at +0.40 eV."]}, "run_times": {"this_property": ["Our DFT code, r²SCAN single point with density of states, 2 runs (10 atoms, 7×7×7 k-mesh, 12×12×12 k-mesh for the density of states): 30 to 37 s each on 16 vCPUs (Intel Xeon).", "Of these, the runs added for the analysis of the shells (methods run: r²SCAN) used 9.9 vCPU-minutes.", "Of these, the runs added for the analysis of the Fermi level (methods run: r²SCAN) used 8.0 vCPU-minutes.", "A calculation may also rest on runs that weren't added for it."]}}